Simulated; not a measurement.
{"formula": "Mn2Ga4O9", "space_group": "C2/c", "property": "refractive index and optical absorption", "method": {"name": "r²SCAN+U by independent particles, moved to HSE06's gap, without excitons, local fields, phonons or spin–orbit coupling", "program": "dft", "known_error": "We have no test on magnets, and in our tests on 54 other crystals with direct gaps over 1.2 eV, it missed the refractive index measured below the gap by 3% on average."}, "notes": ["The onsets share the error of HSE06's gap. In our tests on 44 magnetic insulators of 3d metals, HSE06 missed the measured gap, mostly an edge of absorption, by 0.7 eV on average, and was usually too wide.", "The remaining notes are on the crystal's structure and ground state.", "In our tests on oxides, the gap in r²SCAN with a U missed measured ones by 0.5 eV on average, and was about as often too wide as too narrow.", "r²SCAN+U can choose the wrong magnetic order, or give one to a crystal that really has none."], "caution": "Some of these results are doubtful; see the notes after them.", "structure": {"cell": {"a": 8.853, "b": 4.926, "c": 13.604, "beta": 93.43}, "sites": [["Mn", "8f", 0.005, 0.0095, 0.1467], ["Ga", "8f", 0.1665, 0.4964, 0.5215], ["Ga", "8f", 0.1688, 0.4904, 0.8133], ["O", "4e", 0, 0.7082, 0.25], ["O", "8f", 0.0101, 0.3538, 0.4186], ["O", "8f", 0.1555, 0.1723, 0.2406], ["O", "8f", 0.1613, 0.188, 0.9177], ["O", "8f", 0.1948, 0.1528, 0.5835]], "relaxed_in": "r²SCAN+U (U = 1.7 eV on Mn)", "starting_structure": "a calculated one from the Alexandria database"}, "values": {"refractive_index_at_long_wavelengths": 2.06, "electronic_permittivity": 4.25, "refractive_index_at_589_nm": 2.13, "refractive_index_at_589_nm_by_polarisation": {"at 42° from a": 2.01, "at 11° from b": 2.17, "at 47° from c": 2.19}, "birefringence_at_long_wavelengths": 0.153, "birefringence_at_589_nm": 0.181, "abbe_number": 19, "onset_of_direct_absorption_at_1_per_μm_eV": 2.87, "onset_above_band_gap_eV": 0.04, "onset_of_direct_absorption_at_10_per_μm_eV": 4.23, "direct_absorption_at_589_nm_per_μm": 0, "efficiency_of_an_ideal_solar_cell_0.5_μm_thick_by_direct_absorption_percent": 4.3}, "ground_state": {"method": "r²SCAN+U", "program": "dft", "energy_above_hull_meV_per_atom": 52, "magnetic_order": "antiferromagnetic"}, "notes_on_the_results": {"notes": ["Every transition is moved up by 1.50 eV, which makes the least direct gap 2.86 eV, as in HSE06. The band gap in HSE06 is 2.83 eV, and without phonons nothing is absorbed between the two.", "The transition across r²SCAN+U's least direct gap is weak: its Kane energy 2|p|²/m is 0.02 eV, as a mean over polarisations. No transition at that point up to 3.0 eV higher has a mean Kane energy of 1 eV.", "Some polarisation reaches 1 per μm at 2.86 eV, and at 2.98 eV all of them do, a spread of 0.12 eV. The first polarisation lies at 34° from b and the last at 21° from a, 86° apart.", "Up to 10 eV, the mean ε₂, smoothed by 0.1 eV, has peaks of 0.55 at 3.1 eV, 3.0 at 4.6 eV and 4.1 at 7.6 eV.", "Sunlight (AM1.5G) offers 2.9 mA/cm² above the band gap of 2.83 eV, of which a film 500 nm thick on a mirror, with no reflection at its front, absorbs 1.9. With only the radiative loss of a perfect absorber with that gap, a film's efficiency would be 4.3%. That is as uncertain as the absorption near the edge.", "The shift exceeds the gap that it corrects, so the strength of the absorption near the edge is uncertain. Where that absorption is strong, the index is uncertain too, even at long wavelengths. In a magnet one shift for all transitions is crude, and those within an ion's own shell, which colour many such crystals, are missing.", "The remaining notes are on the crystal's structure and ground state.", "The crystal's relaxation began in space group P-1 with 30 atoms in the primitive cell, and ended within 0.03 Å of the higher symmetry of space group C2/c."]}, "run_times": {"this_property": ["HSE06 single point with band energies (60 atoms, 12 k-points, bands at 5 k-points, spin-polarised): 2.0 min on 32 vCPUs (AMD EPYC).", "r²SCAN+U single point with independent-particle optics (60 atoms, 80 k-points, 40-point k-mesh for the optics, 456 bands, k·p interpolation between the k-points, spin-polarised): 5.2 min on 16 vCPUs (AMD EPYC).", "r²SCAN+U single point with independent-particle optics (60 atoms, 80 k-points, 1 k-point for the optics, 112 empty bands, spin-polarised): 5.7 min on 16 vCPUs (AMD EPYC).", "Together these used 4.0 vCPU-hours."]}}